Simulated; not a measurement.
{"compound": "Al2(C4H7O2)2(Et)4", "formula": "C16H34Al2O4", "g_per_mol": 344.4, "ligands_with_charges_guessed_from_their_bond_lengths": {"C4H7O2": "CC(=O)C(C)[O-], bound by 2 O to 2 metal atoms", "Et": "C[CH2-], bound by 1 C"}, "crystal": "The start is a measured structure (at 293 K, Lewiński et al., 1999, doi:10.1039/a904176a; COD 7027569). Some of its sites were disordered, and only one of each was kept. As it's used here, it's in P-1 and is made of molecules, with 2 C16H34Al2O4 in a primitive cell.", "method": "Plane-wave PAW DFT in VASP 6.6.1, at 520 eV, without spin–orbit coupling. rev-vdW-DF2 relaxed the crystal, with its cell and in its starting symmetry unless a mode at Γ proved clearly unstable, and the free molecule. r²SCAN-D4, r²SCAN+rVV10 and, in all but the dearest crystals, PBE0-D4 are single points on those structures. The compound is taken to stay this crystal and to evaporate whole: melting, other crystal forms, the loss of a ligand and decomposition weren't calculated, so a value doesn't show that it can be sublimed. Each molecule is in a cube that keeps it over 9 Å from its images, with a dipole correction. The crystal's k-mesh is 3×2×1 for its energies, in a primitive cell of 7.0×8.8×16.5 Å, and repeats over at least 10.5 Å for its relaxation. PBE0's exact exchange is cut off at 7 Å in both phases. No other size of molecule was tried in the vapour. Its vibrations weren't calculated, so it has no vapour pressure, and the crystal's stability is untested.", "known_errors": ["In a check against measurements, rev-vdW-DF2 met our marks for enthalpies and temperatures, but missed our mark for changes between like compounds. They're mostly halides, carbonyls, cyclopentadienyls and β-diketonates, with no amide or alkoxide. Some vibrations, single points and gases' shapes were redone after its first scores.", "On 69 measured crystals the enthalpy's mean error was 13% in rev-vdW-DF2, 13% in r²SCAN-D4, 19% in r²SCAN+rVV10 and 11% in PBE0-D4, with biases of +8%, +3%, +17% and +3%. Part of that is the measurements', as two of one compound differ by 13% on average, in the 39 that have several. In rev-vdW-DF2 the change between 92 like pairs was off by 14 kJ/mol (81% of its mean size), with the right sign in 40 of the 53 changes of 10 kJ/mol or more.", "On 29, the kelvins at which a measured pressure is reached were off by 8%, 12%, 8% and 12%, in that order of methods, and the pressures by a mean 1.0, 1.6, 1.0 and 1.7 powers of ten. For the 16 metal-organics, hypothetical packings included, log10 of the calculated pressure over the measured one averaged +1.2, +1.9, +0.1 and +2.4, and 9 M(acac)3's entropies of sublimation were 12 to 20% too high, which r²SCAN+rVV10's high enthalpies offset.", "Hypothetical packings were off by 24% in 25 enthalpies and 15% in 6 temperatures, in rev-vdW-DF2. The worst temperature, ZrBr4's, was off by -44%.", "A second DFT program, our DFT code, repeated 44 early crystals' static energies on the same structures. It differed by a mean 1.5% in r²SCAN+rVV10, but was always lower in rev-vdW-DF2: by 4 to 7% for compounds with carbon, and by up to 18% for halides.", "In small crystals, 680 eV (six tested) or finer grids (five) moved the static energies by 0.6% at most. Another 3 Å on the least vacuum and the mesh's least repeat (eleven) moved them by up to 0.3%, or 2% in SbI3. A larger cell for the vibrations moved six crystals' entropies by up to 1.6%, and their lowest optical modes by up to 7%, but in 39 whose first cell had forces of over 0.04 eV/Å it moved the entropy by up to 6%, and in 17 of those a low mode by 10 to 58%. ", "For a random 30 early molecules of over 35 atoms, a longer search of the gas's shapes, from another seed, gained at most 0.6 kJ/mol (0.3% of the static energy). "], "spin": {"net_unpaired_electrons": "0", "about": "No other spin of the crystal's own molecule was calculated. The monomer's spin was chosen separately."}, "sublimation": [{"change": "Al2(C4H7O2)2(Et)4, crystal → Al2(C4H7O2)2(Et)4, gas", "static_energy_kJ_per_mol": {"rev-vdW-DF2": 152.6, "r²SCAN-D4": 140.1, "r²SCAN+rVV10": 157.0, "PBE0-D4": 132.5, "range": "24.5 kJ/mol, 17% of their mean size"}, "enthalpy_at_298_K_kJ_per_mol_guessed_as_2RT_less": {"rev-vdW-DF2": 147.7, "r²SCAN-D4": 135.2, "r²SCAN+rVV10": 152.1, "PBE0-D4": 127.6, "range": "24.5 kJ/mol, 17% of their mean size"}}, {"change": "1/2 Al2(C4H7O2)2(Et)4, crystal → AlC8H17O2 (the monomer), gas", "static_energy_kJ_per_mol": {"rev-vdW-DF2": 144.1, "r²SCAN-D4": 141.6, "r²SCAN+rVV10": 152.0, "PBE0-D4": 136.0, "range": "16.0 kJ/mol, 11% of their mean size"}, "enthalpy_at_298_K_kJ_per_mol_guessed_as_2RT_less": {"rev-vdW-DF2": 139.2, "r²SCAN-D4": 136.6, "r²SCAN+rVV10": 147.0, "PBE0-D4": 131.0, "range": "16.0 kJ/mol, 12% of their mean size"}}], "parts_of_the_first_static_energy_kJ_per_mol": {"parting_the_rigid_molecules_in_rev-vdW-DF2": 159.6, "their_relaxing_in_the_gas_in_rev-vdW-DF2": -6.9, "the_D4_term_of_r²SCAN-D4": 74.8, "the_D4_term_of_PBE0-D4": 119.2}, "in_rev-vdW-DF2": {"mean_bonds_Å": {"measured": {"Al–O": 1.979, "Al–C": 1.975}, "relaxed_crystal": {"Al–O": 1.98, "Al–C": 1.995}, "gas": {"Al–O": 1.997, "Al–C": 1.993}}, "crystal": {"density_g_per_cm3": 1.149, "short_contacts_between_molecules_Å": {"O···H": 2.45, "H···H": 2.16, "C···H": 2.74}, "space_group": "P-1", "hall_symbol": "-P 1", "cell_Å_and_degrees": [6.999, 8.816, 16.535, 84.776, 87.991, 78.431], "fractional_sites": "Al 0.6132 0.8906 0.0651; Al 0.1433 0.4152 0.4406; O 0.7448 0.9947 0.1530; O 0.5450 0.1024 0.0301; O 0.3576 0.2281 0.4903; O 0.0819 0.4140 0.5515; C 0.7408 0.1360 0.1373; C 0.8424 0.2243 0.1883; C 0.4700 0.3542 0.0871; C 0.2737 0.9322 0.1743; C 0.9560 0.6329 0.0888; C 0.6258 0.2157 0.0640; C 0.4445 0.8047 0.1495; C 0.8770 0.7777 0.0315; C 0.3597 0.2128 0.5658; C 0.5099 0.0944 0.6109; C 0.0838 0.2224 0.6684; C 0.8721 0.2033 0.4175; C 0.4243 0.4560 0.3095; C 0.2001 0.3171 0.6105; C 0.0257 0.2840 0.3728; C 0.3549 0.5186 0.3916; H 0.9444 0.1454 0.2292; H 0.7334 0.2985 0.2250; H 0.9192 0.3029 0.1500; H 0.3874 0.4066 0.0327; H 0.5360 0.4435 0.1114; H 0.3673 0.3162 0.1329; H 0.1752 0.8903 0.2210; H 0.1827 0.9833 0.1216; H 0.3259 0.0294 0.1986; H 0.8604 0.5469 0.0895; H 0.9623 0.6623 0.1521; H 0.1040 0.5717 0.0721; H 0.7325 0.2585 0.0206; H 0.3840 0.7087 0.1281; H 0.5305 0.7523 0.2036; H 0.9786 0.8597 0.0304; H 0.8757 0.7448 0.9686; H 0.6489 0.0788 0.5766; H 0.4623 0.9816 0.6151; H 0.5291 0.1248 0.6727; H 0.9712 0.3022 0.7002; H 0.1778 0.1483 0.7144; H 0.0113 0.1491 0.6340; H 0.8009 0.1370 0.3779; H 0.7541 0.2874 0.4445; H 0.9374 0.1202 0.4680; H 0.5480 0.5042 0.2812; H 0.3068 0.4832 0.2643; H 0.4713 0.3281 0.3160; H 0.2743 0.3876 0.6469; H 0.1404 0.1965 0.3457; H 0.9569 0.3607 0.3204; H 0.3065 0.6461 0.3837; H 0.4794 0.4959 0.4334"}, "gas": {"Al2(C4H7O2)2(Et)4": {"search": "The learned potential OrbMol-v2 relaxed 48 shaken starts, with any groups turned, and no other isomer tried. DFT relaxed the shape that it has in the crystal's start, and the potential's lowest. The second ended lower, by 1.7 kJ/mol.", "ligand_atoms_at_bonding_distance": "Al has 2 C and 3 O (×2)", "dipole_D": 0.52, "structure_Å": "Al -0.983 0.806 0.601; Al 1.181 -0.953 -0.618; O -0.300 2.303 1.993; O 0.474 -2.554 -1.855; O 0.884 0.582 0.572; O -0.683 -0.694 -0.618; C 0.902 2.208 2.274; C -0.713 -2.439 -2.191; C 1.532 3.074 3.318; C -1.338 -3.356 -3.192; C 2.974 1.798 0.884; C -2.813 -1.856 -0.905; C -0.735 3.224 -1.113; C -3.262 0.732 2.514; C 1.025 -2.713 1.752; C 1.183 0.257 -3.353; C 1.725 1.179 1.522; C -1.522 -1.330 -1.544; C -1.752 2.174 -0.624; C -1.996 -0.040 2.101; C 2.017 -2.189 0.695; C 2.111 -0.159 -2.196; H 0.763 3.475 3.990; H 2.037 3.920 2.821; H 2.299 2.528 3.886; H -0.561 -3.837 -3.799; H -1.900 -4.140 -2.656; H -2.056 -2.823 -3.831; H 2.684 2.561 0.147; H 3.543 1.014 0.367; H 3.628 2.253 1.643; H -3.358 -1.020 -0.445; H -3.467 -2.321 -1.657; H -2.581 -2.591 -0.119; H -1.165 3.943 -1.833; H 0.135 2.757 -1.606; H -0.342 3.817 -0.269; H -3.788 0.276 3.373; H -3.991 0.788 1.687; H -3.027 1.772 2.793; H 1.490 -3.390 2.490; H 0.555 -1.890 2.319; H 0.197 -3.273 1.283; H 0.654 -0.612 -3.783; H 0.411 0.974 -3.023; H 1.723 0.732 -4.191; H 2.050 0.427 2.279; H -1.796 -0.626 -2.364; H -2.213 1.683 -1.505; H -2.588 2.693 -0.117; H -1.324 -0.121 2.979; H -2.260 -1.085 1.858; H 2.862 -1.687 1.209; H 2.476 -3.044 0.166; H 2.691 0.726 -1.875; H 2.861 -0.877 -2.577"}, "AlC8H17O2 (the monomer)": {"search": "The learned potential OrbMol-v2 relaxed 40 shaken starts, with its groups turned and its ligands swung about the metal. DFT relaxed the shape that it has in the crystal's start, and the potential's lowest. The second ended lower, by 2.4 kJ/mol.", "net_unpaired_electrons": 0, "ligand_atoms_at_bonding_distance": "Al has 2 C and 2 O", "dipole_D": 5.13, "structure_Å": "Al -1.137 0.019 -0.118; O 0.335 -0.865 0.871; O 0.168 0.802 -1.066; C 1.454 -0.549 0.403; C 2.703 -1.118 0.982; C 2.346 1.656 -0.408; C -1.101 2.159 1.930; C -1.108 -2.353 -1.875; C 1.463 0.437 -0.747; C -2.044 1.199 1.181; C -2.057 -1.455 -1.061; H 2.502 -2.088 1.454; H 3.067 -0.427 1.763; H 3.495 -1.205 0.227; H 1.946 2.173 0.477; H 2.306 2.346 -1.261; H 3.396 1.377 -0.227; H -1.632 2.818 2.638; H -0.555 2.811 1.228; H -0.344 1.609 2.515; H -1.636 -3.150 -2.427; H -0.370 -2.855 -1.226; H -0.540 -1.768 -2.617; H 1.958 -0.111 -1.591; H -2.821 1.784 0.654; H -2.602 0.579 1.908; H -2.824 -1.025 -1.734; H -2.627 -2.067 -0.337"}}}, "run_times": ["r²SCAN single point on a molecule, to choose its spin, in VASP, 2 runs (28 to 56 atoms): 45 to 71 s each on 16 vCPUs (AMD EPYC).", "rev-vdW-DF2 relaxation of a crystal and its cell in VASP (112 atoms): 1,157 s on 16 vCPUs (AMD EPYC).", "single points on a crystal, up to r²SCAN+rVV10, in VASP (112 atoms): 456 s on 16 vCPUs (AMD EPYC).", "single points on a crystal, up to PBE0, in VASP (112 atoms): 2,951 s on 16 vCPUs (AMD EPYC).", "rev-vdW-DF2 single point on a molecule in its crystal's shape, in VASP, 2 runs (56 atoms): 113 to 200 s each on 16 vCPUs (AMD EPYC, Intel Xeon).", "a search of a molecule's shapes, with the learned potential OrbMol-v2, 3 runs (28 to 56 atoms): 77 to 382 s each on 8 vCPUs (AMD EPYC, Intel Xeon).", "rev-vdW-DF2 relaxation of a molecule in VASP, 4 runs (28 to 56 atoms): 342 to 1,055 s each on 16 vCPUs (AMD EPYC, Intel Xeon).", "single points on a molecule, up to r²SCAN+rVV10, in VASP, 2 runs (28 to 56 atoms): 217 to 446 s each on 16 vCPUs (AMD EPYC).", "single points on a molecule, up to PBE0, in VASP, 2 runs (28 to 56 atoms): 172 to 692 s each on 16 vCPUs (AMD EPYC)."]}